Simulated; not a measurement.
{"formula": "Cu2Cr2O7", "space_group": "C2/c", "property": "relaxed structure and formation energy", "method": {"name": "r²SCAN+U (U = 1 eV on Cr)", "program": "dft", "known_error": "On oxides and halides with a U in our tests, it missed measured formation enthalpies by 0.03 eV per atom and volumes by 1% on average. Its competing phases and elements may have used any of our builds. Put on one zero, their energies agreed within 0.13 meV per atom in nine of ten, but about one magnetic run in fifty ended in another state."}, "notes": ["A learned potential took the relaxation's first steps, and DFT finished it. No distortion of lower symmetry was looked for, except any that an order of spins or orbitals brings, so the crystal may be unstable against one.", "The energies of the metals with a U, and of O₂, F₂ and Cl₂, each have a shift that is fitted to measured formation enthalpies.", "The states at the Fermi level are averaged over about 0.1 eV.", "A label such as O1 counts that element's sites, in the structure's order.", "The formation energy is relative to fcc Cu, Cr's fitted energy and O₂'s fitted energy.", "r²SCAN binds monovalent Cu in oxides too weakly against divalent Cu and the metal, by about 0.1 eV for each Cu atom in our test against measurement. So it makes Cu₂O unstable against CuO and Cu, though the real one is stable.", "r²SCAN+U can choose the wrong magnetic order, or give one to a crystal that really has none."], "caution": "Some of these results are doubtful; see the notes after them.", "values": {"formation_energy_eV_per_atom": -1.408, "energy_above_hull_meV_per_atom": 62, "band_gap_eV": 0.0, "states_at_fermi_level_per_eV_per_atom": 0.31, "unenhanced_sommerfeld_coefficient_mJ_per_K2_per_mol_of_atoms": 0.74, "density_g_per_cm3": 4.1, "volume_Å3_per_atom": 12.63, "magnetic_order": "ferrimagnetic", "kind_of_order_is_decided_in_this_method": true, "net_moment_μB_per_formula_unit": 0.0, "dimensions_of_bonding": 3, "is_polar": false, "nearest_neighbours_Å": {"Cr–O": 1.63, "Cu–O": 1.92}, "neighbours": {"Cu": "5 O at 1.92 to 2.16 Å [distorted CuO₅ trigonal bipyramid]", "Cr": "4 O at 1.63 to 1.74 Å [CrO₄ tetrahedron, angles 106 to 112°]", "O1": "2 Cr at 1.74 Å (147° apart)", "O2": "1 Cr at 1.68 Å and 2 Cu at 1.95 and 2.16 Å", "O3": "1 Cr at 1.69 Å and 2 Cu at 1.98 and 1.99 Å", "O4": "1 Cr at 1.63 Å and 1 Cu at 1.92 Å (Cr–O–Cu 148°)"}, "shortest_distances_of_other_pairs_Å": {"Cu–Cu": 3.01, "Cu–Cr": 3.26, "Cr–Cr": 3.34}, "lowest_mixture_of_other_formulas": [{"formula": "CuCrO4", "space_group": "C2/c", "share_of_atoms": 0.545, "formation_energy_eV_per_atom": -1.375, "structure_is_from": "our own calculations"}, {"formula": "CrO2", "space_group": "P4_2/mnm", "share_of_atoms": 0.273, "formation_energy_eV_per_atom": -2.077, "structure_is_from": "the Materials Project"}, {"formula": "CuO", "space_group": "C2/c", "share_of_atoms": 0.182, "formation_energy_eV_per_atom": -0.845, "structure_is_from": "the Materials Project"}], "energy_above_that_mixture_meV_per_atom": 62}, "structure": {"cell": {"a": 7.367, "b": 8.114, "c": 9.984, "beta": 111.37}, "sites": [["Cu", "8f", 0.1926, 0.0713, 0.4861], ["Cr", "8f", 0.2409, 0.2627, 0.7924], ["O", "4e", 0, 0.6763, 0.25], ["O", "8f", 0.1209, 0.087, 0.1047], ["O", "8f", 0.2196, 0.2558, 0.3638], ["O", "8f", 0.218, 0.4088, 0.1157]], "relaxed_in": "r²SCAN+U (U = 1 eV on Cr)", "before_relaxation": {"source": "a guess, made by putting other elements into another crystal's structure, and relaxing or resizing it with learned potentials", "space_group": "C2/c", "cell": {"a": 7.507, "b": 8.161, "c": 9.945, "beta": 110.85}, "sites": [["Cu", "8f", 0.1898, 0.0684, 0.4875], ["Cr", "8f", 0.2329, 0.2654, 0.7903], ["O", "4e", 0, 0.6617, 0.25], ["O", "8f", 0.1194, 0.096, 0.1036], ["O", "8f", 0.2288, 0.2563, 0.3655], ["O", "8f", 0.2382, 0.41, 0.1252]]}}, "notes_on_the_results": {"notes": ["The hull is built from a list of measured and predicted phases of these elements, in the same method. Most of those were relaxed by a learned potential and then loosely by DFT, which in a few left the potential's cell as it was. Where a further search of such a phase's structure and magnetic order ended lower and lowers the hull, that result counts.", "Through its 5 O, Cu shares edges with 2 Cu, and corners with 5 Cr. Through its 4 O, Cr shares corners with 5 Cu and 1 Cr (Cr–O–Cr 147°).", "Another structure of this formula, one built by analogy in space group P-1, lies 26 meV per atom below the crystal. That structure has a formation energy of −1.434 eV per atom and 11.7 Å³ per atom, and is listed with 22 atoms in its primitive cell. On its own mesh of k-points, that structure's gap is 0.7 eV in r²SCAN+U (a full calculation may find another magnetic order, and a gap that differs by about 1 eV).", "Occupations of the d shells' natural orbitals, out of 1 for each spin, with U = 1 eV on Cr: Cr, majority 0.73, 0.57, 0.44, 0.43, 0.39 and minority 0.39, 0.38, 0.35, 0.33, 0.30.", "The electrons with a U may settle in several states, and this is the lowest that a search found in this cell.", "The crystal comes out as a metal with its U, which suits insulators: a U favours moments, and an order of charges or orbitals that would open a gap can be missed."]}, "run_times": {"relaxation_and_ground_state": ["The learned potential PET-OMat, first guess at the structure, which DFT may not use (22 atoms): 11 s on 4 vCPUs (AMD EPYC).", "r²SCAN+U single point (22 atoms, 30 k-points, spin-polarised): 4.8 min on 4 vCPUs (AMD EPYC).", "r²SCAN+U single point, 43 runs (spin-polarised, light settings): from 45 s to 7.2 min (both of those: 22 atoms, 96 k-points) on 16 vCPUs (AMD EPYC), summing to 2.5 h.", "r²SCAN+U search for the lowest filling of the orbitals, 2 runs (22 atoms, 9 k-points, spin-polarised, light settings): 17 to 82 s each on 4 vCPUs (AMD EPYC).", "r²SCAN+U single point, 7 runs (22 atoms, spin-polarised): from 13 s (24 k-points, light settings) to 26 s (30 k-points) on 4 vCPUs (AMD EPYC), summing to 2.3 min.", "r²SCAN+U single point, 17 runs: from 10 s (22 atoms, 96 k-points, light settings) to 82 s (22 atoms, 96 k-points, spin-polarised, light settings) on 16 vCPUs (AMD EPYC), summing to 9.0 min.", "r²SCAN+U relaxation, 3 runs (22 atoms, 144 k-points): from 31 s (8 steps) to 2.0 min (spin-polarised, 11 steps) on 16 vCPUs (AMD EPYC), summing to 4.3 min.", "r²SCAN+U relaxation, with its SCF unconverged (22 atoms, 144 k-points, spin-polarised): 9.4 min on 16 vCPUs (AMD EPYC).", "r²SCAN+U relaxation (22 atoms, 144 k-points, spin-polarised, 2 steps): 10 min on 32 vCPUs (AMD EPYC).", "r²SCAN+U single point with band energies, 2 runs (22 atoms, 324 k-points, spin-polarised): 38 s (bands at 26 k-points) and 82 s (bands at 222 k-points) on 16 vCPUs (AMD EPYC).", "Together these used 53 vCPU-hours."]}}